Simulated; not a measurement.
{"formula": "RbNa2BeF6", "space_group": "C2/c", "property": "refractive index and optical absorption", "method": {"name": "r²SCAN by independent particles, moved to HSE06's gap, without excitons, local fields, phonons or spin–orbit coupling", "program": "dft", "known_error": "We have no test on magnets, and in our tests on 54 other crystals with direct gaps over 1.2 eV, it missed the refractive index measured below the gap by 3% on average."}, "notes": ["The onsets share the error of HSE06's gap. We have no test on such magnets, and in our tests on 44 magnetic insulators of 3d metals HSE06 missed the measured gap by 0.7 eV on average.", "The remaining notes are on the crystal's structure and ground state.", "Where the moments lie on non-metals, the gap in r²SCAN can be far narrower than a hybrid functional's.", "r²SCAN can choose the wrong magnetic order, or give one to a crystal that really has none."], "caution": "Some of these results are doubtful; see the notes after them.", "structure": {"cell": {"a": 9.714, "b": 12.709, "c": 6.539, "beta": 115.97}, "sites": [["Rb", "4e", 0, 0.1043, 0.25], ["Na", "8f", 0.1287, 0.3933, 0.0845], ["Be", "4e", 0, 0.8335, 0.25], ["F", "8f", 0.0688, 0.2343, 0.9671], ["F", "8f", 0.0949, 0.4506, 0.3918], ["F", "8f", 0.124, 0.0926, 0.7341]], "relaxed_in": "r²SCAN", "starting_structure": "a calculated one from the Alexandria database"}, "values": {"refractive_index_at_long_wavelengths": 1.32, "electronic_permittivity": 1.73, "refractive_index_at_589_nm": 1.33, "refractive_index_at_589_nm_by_polarisation": {"at 31° from a": 1.28, "along b": 1.28, "at 57° from c": 1.43}, "birefringence_at_long_wavelengths": 0.129, "birefringence_at_589_nm": 0.154, "abbe_number": 29, "onset_of_direct_absorption_at_1_per_μm_eV": 3.6, "onset_above_band_gap_eV": 0.03, "onset_of_direct_absorption_at_10_per_μm_eV": 5.4, "direct_absorption_at_589_nm_per_μm": 0, "efficiency_of_an_ideal_solar_cell_0.5_μm_thick_by_direct_absorption_percent": 0.6}, "ground_state": {"method": "r²SCAN", "program": "dft", "energy_above_hull_meV_per_atom": 68, "magnetic_order": "ferromagnetic", "kind_of_order_is_decided_in_this_method": false}, "notes_on_the_results": {"notes": ["Every transition is moved up by 1.89 eV, which makes the least direct gap 3.60 eV, as in HSE06. The band gap in HSE06 is 3.57 eV, and without phonons nothing is absorbed between the two.", "The transition across r²SCAN's least direct gap, at Γ, is weak: its Kane energy 2|p|²/m is 0.02 eV, as a mean over polarisations. That is summed over the 2 transitions within about 0.03 eV of the lowest. No transition at that point up to 3.0 eV higher has a mean Kane energy of 1 eV.", "Some polarisation reaches 1 per μm at 3.60 eV, and at 3.71 eV all of them do, a spread of 0.11 eV. The first polarisation lies at 53° from a and the last at 27° from c, 90° apart.", "Up to 11 eV, the mean ε₂, smoothed by 0.1 eV, has peaks of 0.17 at 4.2 eV and 2.3 at 5.6 eV.", "The shift exceeds the gap that it corrects, so the strength of the absorption near the edge is uncertain. Where that absorption is strong, the index is uncertain too, even at long wavelengths. In a magnet one shift for all transitions is crude, and those within an ion's own shell, which colour many such crystals, are missing.", "The remaining notes are on the crystal's structure and ground state.", "The magnetic order is undecided, since the lowest states are too close to rank with confidence."]}, "run_times": {"this_property": ["HSE06 single point with band energies (20 atoms, 24 k-points, bands at 4 k-points, spin-polarised): 54 s on 16 vCPUs (Intel Xeon).", "r²SCAN single point with independent-particle optics (20 atoms, 100 k-points, 144 bands, k·p interpolation between the k-points, spin-polarised): 25 s on 16 vCPUs (AMD EPYC).", "r²SCAN single point with independent-particle optics (20 atoms, 100 k-points, 1 k-point for the optics, 31 empty bands, spin-polarised): 46 s on 16 vCPUs (Intel Xeon).", "Together these used 33 vCPU-minutes."]}}